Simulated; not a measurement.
{"formula": "YbAlB4", "space_group": "Pbam", "property": "orbital make-up of the electronic states", "method": {"name": "r²SCAN, with Löwdin's projections of the states", "program": "our DFT code", "known_error": "In our tests on 61 crystals, our DFT code and VASP agreed within 0.05 eV on a centre and 1 point on a share nine times in ten, but another choice of orbitals often changes a share by 10 to 60% of itself, and typically moves a centre by 0.1 eV, or by 0.3 for an early metal's d and 0.7 for a metal's p."}, "notes": ["Our DFT code projects the states on free atoms' orbitals, made orthogonal by Löwdin's method, and our own script averages over energy, so counts and shares are approximate.", "A shell's centre is the mean energy of the middle 80% of its filled states, over all its element's atoms, and its marks are the means around their 10% and 90% points. Its count includes its share of the bonds, so a formally empty shell has one too.", "Energies are from the Fermi level, and states are counted down to −12 eV, or −17 for Yb 5d, Al 3p and B 2p. A shell may have gaps between its marks, so its centre is a mean and needn't be a level. Weight in a distant band can pull a mark far out, and the centre too.", "Densities of states are of both spins, and are converged to about 5%, except beside narrow peaks and in dips. Those at the Fermi level are averaged over about 0.1 eV, so beside a steep edge they take in its tail.", "The rest of the states lies in shells that aren't named, such as most elements' outer s, or in no orbital, as between the atoms. Most metals' empty p shells aren't projected on, so their neighbours' counts and shares take in part of that weight.", "The d shell of Yb is wide enough to take in part of the neighbours' states, so its weight in the filled states and at the Fermi level can be too high.", "These states are calculated without spin–orbit coupling, which would split Yb 4f.", "The remaining notes are on the crystal's structure and ground state.", "r²SCAN binds trivalent Yb too weakly, by about 0.6 eV for each Yb atom beyond its usual error, and divalent YbCl₂ by 0.4, in our tests against measurement. It also puts Yb's filled 4f levels too high, which narrows the gap of a compound of divalent Yb or closes it."], "structure": {"cell": {"a": 5.944, "b": 11.509, "c": 3.472}, "sites": [["Yb", "4g", 0.129, 0.1504, 0], ["Al", "4g", 0.1399, 0.409, 0], ["B", "4h", 0.0263, 0.6931, 0.5], ["B", "4h", 0.1143, 0.5472, 0.5], ["B", "4h", 0.1327, 0.9692, 0.5], ["B", "4h", 0.2085, 0.8122, 0.5]], "relaxed_in": "r²SCAN", "starting_structure": "a measured one from the Crystallography Open Database"}, "values": {"filled_shells": {"Yb 5d": {"electrons_per_atom": 2.0, "centre_eV": -5.13, "lower_mark_eV": -11.2, "upper_mark_eV": -1.0}, "Yb 4f": {"electrons_per_atom": 13.6, "centre_eV": -0.47, "lower_mark_eV": -0.7, "upper_mark_eV": -0.3}, "Al 3p": {"electrons_per_atom": 1.5, "centre_eV": -6.47, "lower_mark_eV": -12.5, "upper_mark_eV": -2.2}, "B 2p": {"electrons_per_atom": 2.5, "centre_eV": -4.46, "lower_mark_eV": -9.5, "upper_mark_eV": -1.5}}, "states_at_the_fermi_level_per_eV_per_atom": 0.31, "mean_states_per_eV_per_atom_in_ranges_from_the_fermi_level": {"−1.5 to 0 eV": 1.62, "−0.3 to 0 eV": 0.68, "0 to 0.3 eV": 0.22, "0 to 1.5 eV": 0.16}, "shares_at_the_fermi_level_percent": {"Yb 4f": 60, "B 2p": 25, "Yb 5d": 8, "Al 3p": 2, "the rest": 4}, "states_at_the_fermi_level_per_eV_per_atom_of_its_element": {"Yb 5d": 0.15, "Yb 4f": 1.1, "Al 3p": 0.045, "B 2p": 0.12}}, "ground_state": {"method": "r²SCAN", "program": "our DFT code", "energy_above_hull_meV_per_atom": 0, "magnetic_order": "none"}, "notes_on_the_results": {"notes": ["Within 1.5 eV of the Fermi level the density of states, per eV and atom and averaged over about 0.1 eV, is highest (7.73) at −0.45 eV. It stays above half of that from −0.58 to −0.33 eV. Within 1.5 eV of the Fermi level it is lowest (0.11) at +1.05 eV.", "The remaining notes are on the crystal's structure and ground state.", "Spin–orbit coupling takes the ground state's density of states at the Fermi level from 0.31 to 0.46 per eV per atom."]}, "run_times": {"this_property": ["Our DFT code, r²SCAN single point with density of states (24 atoms, 180 k-points, 1,254-point k-mesh for the density of states): 53 s on 16 vCPUs (AMD EPYC)."]}}